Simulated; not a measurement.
{"series": "Binding of F⁻, to give Cd(II) with n × fluoride, at a net charge of +2 − n", "what_changes": "the number of ligands, n", "about": "These values are gathered from the members' own records, and the series may have further members that aren't given here. A pair of members is compared in the methods that have both. The methods disagree on it if two put it in opposite orders, each by more than any stated margin, and it's otherwise too close to tell if one is within that margin. Signs are counted likewise. A percentage is null where the mean size is within the margin. Agreement between methods doesn't show that they're right.", "quantities": [{"quantity": "log₁₀ K of binding, with 12 outer waters", "methods_and_checks": ["Single points in def2-TZVPD and SMD water, with any CCSD(T) in a local approximation (DLPNO) and near its basis limit, on B3LYP-D4's structures and vibrations of the lowest forms that a learned potential proposed, at 25 °C. Any CCSD(T) has ωB97M-V's outer waters. All methods share their arrangements, which scatter by about 6 kJ/mol a solute, so small differences between members may be chance. Against 553 binding constants that were measured, or follow from measured constants, ωB97M-V's values with 12 outer waters were 2.5 powers of ten off on average (50% of their mean size), with a mean error of +1.8. The other methods' average misses were: PBE0-D3(BJ) 3.3, r²SCAN-D4 2.9, CCSD(T) 2.5 (on 131). Between like-charged cases that differ only in the ion or the ligand, the 2741 changes were off by 67% of their measured mean size, and 92% of the 1754 of a power of ten or more had the right sign. Within one oxidation state, the 2708 changes were off by 67% of their measured mean size, and 92% of the 1736 of a power of ten or more had the right sign. The check of ωB97M-V, whose marks were 2 powers of ten, 50% and 85%, was missed."], "members": [{"member": "n = 1", "note": "[Cd(H₂O)₇]²⁺ + F⁻ ⇌ [CdF(H₂O)₅]⁺ + 2 H₂O.", "ωB97M-V": 1.4, "PBE0-D3(BJ)": 3.6, "r²SCAN-D4": 2.3, "CCSD(T)": 3.8}, {"member": "n = 2", "note": "[CdF(H₂O)₅]⁺ + F⁻ ⇌ [CdF₂(H₂O)₄] + H₂O.", "ωB97M-V": -2.1, "PBE0-D3(BJ)": -2.8, "r²SCAN-D4": -2.7, "CCSD(T)": -1.0}, {"member": "n = 3", "note": "[CdF₂(H₂O)₄] + F⁻ ⇌ [CdF₃(H₂O)₃]⁻ + H₂O.", "ωB97M-V": 2.1, "PBE0-D3(BJ)": 1.9, "r²SCAN-D4": 2.5}, {"member": "n = 4", "note": "[CdF₃(H₂O)₃]⁻ + F⁻ ⇌ [CdF₄(H₂O)₂]²⁻ + H₂O.", "ωB97M-V": -3.2, "PBE0-D3(BJ)": -3.7, "r²SCAN-D4": -3.1}], "agreement": {"margin": 0.5, "all methods": {"on_each_member's_sign": {"agree": 4, "disagree": 0}, "on_each_pair's_order": {"agree": 4, "disagree": 1, "too_close_to_tell": 1}}, "PBE0-D3(BJ) against ωB97M-V": {"on_each_member's_sign": {"agree": 4, "disagree": 0}, "on_each_pair's_order": {"agree": 5, "disagree": 1}, "mean_difference": 0.2, "mean_absolute_difference_as_percent_of_the_mean_size": 40.9, "mean_absolute_difference_in_changes_between_members_as_percent_of_their_mean_size": 46.4}, "r²SCAN-D4 against ωB97M-V": {"on_each_member's_sign": {"agree": 4, "disagree": 0}, "on_each_pair's_order": {"agree": 4, "disagree": 0, "too_close_to_tell": 2}, "mean_difference": 0.2, "mean_absolute_difference_as_percent_of_the_mean_size": 22.7, "mean_absolute_difference_in_changes_between_members_as_percent_of_their_mean_size": 24.7}, "CCSD(T) against ωB97M-V": {"on_each_member's_sign": {"agree": 2, "disagree": 0}, "on_each_pair's_order": {"agree": 1, "disagree": 0}, "mean_difference": 1.75, "mean_absolute_difference_as_percent_of_the_mean_size": 100.0, "mean_absolute_difference_in_changes_between_members_as_percent_of_their_mean_size": 37.1}}}, {"quantity": "log₁₀ K of binding, with no outer waters", "methods_and_checks": ["Single points in def2-TZVPD and SMD water, with any CCSD(T) in a local approximation (DLPNO) and near its basis limit, on B3LYP-D4's structures and vibrations of the lowest forms that a learned potential proposed, at 25 °C. Each species' form was chosen by ωB97M-V, allowing for outer waters, and so needn't be its lowest without them, or in another method. Against 553 binding constants that were measured, or follow from measured constants, ωB97M-V's values with no outer waters were 9.3 powers of ten off on average (185% of their mean size), with a mean error of +9.3. The other methods' average misses were: PBE0-D3(BJ) 10.0, r²SCAN-D4 10.1, LC-ωPBE-D3(BJ) 10.4, CCSD(T) 9.1 (on 188). Between like-charged cases that differ only in the ion or the ligand, the 2741 changes were off by 121% of their measured mean size, and 93% of the 1754 of a power of ten or more had the right sign. Within one oxidation state, the 2708 changes were off by 120% of their measured mean size, and 93% of the 1736 of a power of ten or more had the right sign. The check of ωB97M-V, whose marks were 2 powers of ten, 50% and 85%, was missed."], "members": [{"member": "n = 1", "note": "[Cd(H₂O)₇]²⁺ + F⁻ ⇌ [CdF(H₂O)₅]⁺ + 2 H₂O.", "ωB97M-V": 12.9, "PBE0-D3(BJ)": 13.7, "r²SCAN-D4": 13.5, "LC-ωPBE-D3(BJ)": 13.4, "CCSD(T)": 15.3}, {"member": "n = 2", "note": "[CdF(H₂O)₅]⁺ + F⁻ ⇌ [CdF₂(H₂O)₄] + H₂O.", "ωB97M-V": 9.3, "PBE0-D3(BJ)": 9.5, "r²SCAN-D4": 10.7, "LC-ωPBE-D3(BJ)": 8.7, "CCSD(T)": 10.4}, {"member": "n = 3", "note": "[CdF₂(H₂O)₄] + F⁻ ⇌ [CdF₃(H₂O)₂]⁻ + 2 H₂O.", "ωB97M-V": 9.8, "PBE0-D3(BJ)": 10.3, "r²SCAN-D4": 10.2, "LC-ωPBE-D3(BJ)": 10.1, "CCSD(T)": 11.4}, {"member": "n = 4", "note": "[CdF₃(H₂O)₂]⁻ + F⁻ ⇌ [CdF₄]²⁻ + 2 H₂O.", "ωB97M-V": 8.2, "PBE0-D3(BJ)": 8.4, "r²SCAN-D4": 8.0, "LC-ωPBE-D3(BJ)": 8.7, "CCSD(T)": 9.5}], "agreement": {"margin": 0.5, "all methods": {"on_each_member's_sign": {"agree": 4, "disagree": 0}, "on_each_pair's_order": {"agree": 4, "disagree": 0, "too_close_to_tell": 2}}, "PBE0-D3(BJ) against ωB97M-V": {"on_each_member's_sign": {"agree": 4, "disagree": 0}, "on_each_pair's_order": {"agree": 5, "disagree": 0, "too_close_to_tell": 1}, "mean_difference": 0.425, "mean_absolute_difference_as_percent_of_the_mean_size": 4.2, "mean_absolute_difference_in_changes_between_members_as_percent_of_their_mean_size": 14.4}, "r²SCAN-D4 against ωB97M-V": {"on_each_member's_sign": {"agree": 4, "disagree": 0}, "on_each_pair's_order": {"agree": 5, "disagree": 0, "too_close_to_tell": 1}, "mean_difference": 0.55, "mean_absolute_difference_as_percent_of_the_mean_size": 6.5, "mean_absolute_difference_in_changes_between_members_as_percent_of_their_mean_size": 34.2}, "LC-ωPBE-D3(BJ) against ωB97M-V": {"on_each_member's_sign": {"agree": 4, "disagree": 0}, "on_each_pair's_order": {"agree": 4, "disagree": 0, "too_close_to_tell": 2}, "mean_difference": 0.175, "mean_absolute_difference_as_percent_of_the_mean_size": 4.7, "mean_absolute_difference_in_changes_between_members_as_percent_of_their_mean_size": 24.0}, "CCSD(T) against ωB97M-V": {"on_each_member's_sign": {"agree": 4, "disagree": 0}, "on_each_pair's_order": {"agree": 5, "disagree": 0, "too_close_to_tell": 1}, "mean_difference": 1.6, "mean_absolute_difference_as_percent_of_the_mean_size": 15.9, "mean_absolute_difference_in_changes_between_members_as_percent_of_their_mean_size": 28.8}}}, {"quantity": "the product's shortest bond from the centre to that ligand, in Å", "methods_and_checks": ["B3LYP-D4 in C-PCM water, with no outer waters. Each species' form was chosen by ωB97M-V, allowing for outer waters, and so needn't be its lowest without them, or in another method."], "members": [{"member": "n = 1", "note": "In [CdF(H₂O)₅]⁺.", "B3LYP-D4": 2.137}, {"member": "n = 2", "note": "In [CdF₂(H₂O)₄].", "B3LYP-D4": 2.138}, {"member": "n = 3", "note": "In [CdF₃(H₂O)₂]⁻.", "B3LYP-D4": 2.124}, {"member": "n = 4", "note": "In [CdF₄]²⁻.", "B3LYP-D4": 2.152}]}]}